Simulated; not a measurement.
{"formula": "Cr6CN2", "space_group": "P-31m", "property": "orbital make-up of the electronic states", "method": {"name": "r²SCAN, with Löwdin's projections of the states", "program": "our DFT code", "known_error": "In our tests on 61 crystals, our DFT code and VASP agreed within 0.05 eV on a centre and 1 point on a share nine times in ten, but another choice of orbitals often changes a share by 10 to 60% of itself, and typically moves a centre by 0.1 eV, or by 0.3 for an early metal's d and 0.7 for a metal's p."}, "notes": ["Our DFT code projects the states on free atoms' orbitals, made orthogonal by Löwdin's method, and our own script averages over energy, so counts and shares are approximate.", "A shell's centre is the mean energy of the middle 80% of its filled states, over all its element's atoms, and its marks are the means around their 10% and 90% points. Its count includes its share of the bonds, so a formally empty shell has one too.", "What a shell has below the lowest energy that is counted, as in the 2s bands of N, O and F, is left out, so its count can be short.", "Energies are from the Fermi level, and states are counted down to −12 eV. A shell may have gaps between its marks, so its centre is a mean and needn't be a level. Weight in a distant band can pull a mark far out, and the centre too.", "Densities of states are of both spins, and are converged to about 5%, except beside narrow peaks and in dips. Those at the Fermi level are averaged over about 0.1 eV, so beside a steep edge they take in its tail.", "The rest of the states lies in shells that aren't named, such as most elements' outer s, or in no orbital, as between the atoms. Most metals' empty p shells aren't projected on, so their neighbours' counts and shares take in part of that weight.", "The remaining notes are on the crystal's structure and ground state.", "r²SCAN can give a metal moments that are too large, or that the real one lacks, and can choose the wrong order.", "r²SCAN puts the magnetic metals Cr, Fe and Co too low in energy beside many of their compounds, so this crystal's energy above the hull may be too high."], "caution": "The crystal's structure or ground state is in some doubt; see the notes after the results.", "structure": {"cell": {"a": 4.874, "c": 4.533}, "sites": [["Cr", "6k", 0.338, 0, 0.2461], ["C", "1a", 0, 0, 0], ["N", "2d", "1/3", "2/3", 0.5]], "relaxed_in": "r²SCAN", "starting_structure": "a calculated one, made by putting other elements into a structure from the Materials Project or the Crystallography Open Database and relaxing it with the learned potential PET-OMat"}, "values": {"filled_shells": {"Cr 3d": {"electrons_per_atom": 4.8, "centre_eV": -2.38, "lower_mark_eV": -5.9, "upper_mark_eV": -0.5}, "C 2p": {"electrons_per_atom": 3.4, "centre_eV": -4.75, "lower_mark_eV": -6.3, "upper_mark_eV": -2.5}, "N 2p": {"electrons_per_atom": 4.1, "centre_eV": -6.17, "lower_mark_eV": -7.4, "upper_mark_eV": -3.2}}, "states_at_the_fermi_level_per_eV_per_atom": 0.37, "mean_states_per_eV_per_atom_in_ranges_from_the_fermi_level": {"−1.5 to 0 eV": 0.77, "−0.3 to 0 eV": 0.51, "0 to 0.3 eV": 0.37, "0 to 1.5 eV": 0.68}, "shares_at_the_fermi_level_percent": {"Cr 3d": 88, "N 2p": 4, "C 2p": 3, "the rest": 6}, "states_at_the_fermi_level_per_eV_per_atom_of_its_element": {"Cr 3d": 0.49, "C 2p": 0.087, "N 2p": 0.061}}, "ground_state": {"method": "r²SCAN", "program": "our DFT code", "energy_above_hull_meV_per_atom": 93, "magnetic_order": "antiferromagnetic"}, "notes_on_the_results": {"notes": ["Within 1.5 eV of the Fermi level the density of states, per eV and atom and averaged over about 0.1 eV, is highest (0.99) at −0.70 eV. Within 1.5 eV of the Fermi level it is lowest (0.37) at the Fermi level.", "The remaining notes are on the crystal's structure and ground state.", "A non-collinear magnetic order, of which none was calculated, is likely to be lower.", "In its magnetic order, a distortion strains the crystal by up to 1.0% and shifts atoms by up to 0.10 Å, which is averaged out in the structure that is given."]}, "run_times": {"this_property": ["Our DFT code, r²SCAN single point with density of states (18 atoms, 280 k-points, 1,680-point k-mesh for the density of states, spin-polarised): 82 s on 16 vCPUs (AMD EPYC)."]}}